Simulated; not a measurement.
{"formula": "SrSn3Sb4", "space_group": "Pnma", "property": "orbital make-up of the electronic states", "method": {"name": "r²SCAN+rVV10, with Löwdin's projections of the states", "program": "our DFT code", "known_error": "In our tests on 61 crystals, our DFT code and VASP agreed within 0.05 eV on a centre and 1 point on a share nine times in ten, but another choice of orbitals often changes a share by 10 to 60% of itself, and typically moves a centre by 0.1 eV, or by 0.3 for an early metal's d and 0.7 for a metal's p."}, "notes": ["Our DFT code projects the states on free atoms' orbitals, made orthogonal by Löwdin's method, and our own script averages over energy, so counts and shares are approximate.", "A shell's centre is the mean energy of the middle 80% of its filled states, over all its element's atoms, and its marks are the means around their 10% and 90% points. Its count includes its share of the bonds, so a formally empty shell has one too.", "Energies are from the Fermi level, and states are counted down to −17 eV. A shell may have gaps between its marks, so its centre is a mean and needn't be a level. Weight in a distant band can pull a mark far out, and the centre too.", "Densities of states are of both spins, and are converged to about 5%, except beside narrow peaks and in dips. Those at the Fermi level are averaged over about 0.1 eV, so beside a steep edge they take in its tail.", "The rest of the states lies in shells that aren't named, such as most elements' outer s, or in no orbital, as between the atoms. Most metals' empty p shells aren't projected on, so their neighbours' counts and shares take in part of that weight.", "The empty d shell of Sr is projected on for the shares, and not for the counts.", "The d shell of Sr is wide enough to take in part of the neighbours' states, so its weight at the Fermi level can be too high.", "These states are calculated without spin–orbit coupling, which would split Sb 5p and Sn 5p."], "caution": "The crystal's structure or ground state is in some doubt; see the notes after the results.", "structure": {"cell": {"a": 10.132, "b": 4.374, "c": 23.186}, "sites": [["Sr", "4c", 0.0601, 0.25, 0.1308], ["Sn", "4c", 0.2757, 0.25, 0.2501], ["Sn", "4c", 0.3501, 0.25, 0.0117], ["Sn", "4c", 0.46, 0.25, 0.8494], ["Sb", "4c", 0.0366, 0.25, 0.7675], ["Sb", "4c", 0.0712, 0.25, 0.9716], ["Sb", "4c", 0.203, 0.25, 0.5928], ["Sb", "4c", 0.2086, 0.25, 0.3735]], "relaxed_in": "r²SCAN+rVV10", "starting_structure": "a measured one from the Crystallography Open Database"}, "values": {"filled_shells": {"Sn 5s": {"electrons_per_atom": 1.6, "centre_eV": -7.01, "lower_mark_eV": -10.8, "upper_mark_eV": -2.2}, "Sn 5p": {"electrons_per_atom": 2.3, "centre_eV": -3.31, "lower_mark_eV": null, "upper_mark_eV": -1.2}, "Sb 5s": {"electrons_per_atom": 1.7, "centre_eV": -9.4, "lower_mark_eV": -11.3, "upper_mark_eV": -5.0}, "Sb 5p": {"electrons_per_atom": 3.6, "centre_eV": -2.83, "lower_mark_eV": -6.4, "upper_mark_eV": -1.2}}, "states_at_the_fermi_level_per_eV_per_atom": 0.022, "mean_states_per_eV_per_atom_in_ranges_from_the_fermi_level": {"−1.5 to 0 eV": 0.38, "−0.3 to 0 eV": 0.039, "0 to 0.3 eV": 0.029, "0 to 1.5 eV": 0.37}, "shares_at_the_fermi_level_percent": {"Sb 5p": 46, "Sn 5p": 20, "Sn 5s": 12, "Sr 4d": 10, "Sb 5s": 8, "the rest": 4}, "states_at_the_fermi_level_per_eV_per_atom_of_its_element": {"Sr 4d": 0.017, "Sn 5s": 0.007, "Sn 5p": 0.012, "Sb 5s": 0.004, "Sb 5p": 0.02}}, "ground_state": {"method": "r²SCAN+rVV10", "program": "our DFT code", "energy_above_hull_meV_per_atom": 0, "magnetic_order": "none"}, "notes_on_the_results": {"notes": ["Part of Sn 5p lies far down, among the s bands, which pull its lower mark down to −9.4 eV, so that isn't given as a value.", "Within 1.5 eV of the Fermi level the density of states, per eV and atom and averaged over about 0.1 eV, is highest (0.94) at −1.45 eV. Within 1.5 eV of the Fermi level it is lowest (0.015) at +0.05 eV.", "The remaining notes are on the crystal's structure and ground state.", "The ground state's bands, in r²SCAN+rVV10, touch or overlap only slightly, and that functional can close a real gap."]}, "run_times": {"this_property": ["Our DFT code, r²SCAN+rVV10 single point with density of states, 2 runs (32 atoms, 96 k-points, 315-point k-mesh for the density of states): 4.3 to 4.6 min each on 16 vCPUs (AMD EPYC).", "Of these, the runs added for the analysis of the shells (methods run: r²SCAN+rVV10) used 73 vCPU-minutes.", "Of these, the runs added for the analysis of the Fermi level (methods run: r²SCAN+rVV10) used 69 vCPU-minutes.", "A calculation may also rest on runs that weren't added for it."]}}